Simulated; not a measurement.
{"subject": "Segregation of Ir in place of Al to the Σ5 (310)[001] symmetric tilt boundary of IrAl (CsCl type)", "series": ["Guests in place of Al at the Σ5 (310)[001] symmetric tilt boundary of IrAl (CsCl type), in which the guest changes", "Ir in place of Al at the grain boundaries of IrAl (CsCl type), in which the boundary changes"], "method": "Plane-wave PAW r²SCAN, at a cutoff of 570 eV, with no spin–orbit coupling, zero-point energy or entropy. The periodic cell has 156 sites and one guest for every 0.85 nm² of the boundary, 9.0 Å from its images. Its size is fixed, and its second boundary, whose atoms are held, is 12.8 Å away. The learned potential PET-MAD proposed forms at the boundary from 33 starts. r²SCAN relaxed 4 of those forms, mostly the likeliest to be lowest. The perfect crystal, in a cell of 128 sites, was searched likewise. A guest beside a vacancy wasn't tried, and a large one may lie lower there. Relaxations ran to 0.015 eV/Å, looser than the program's default, on 4 k-points with a Gaussian smearing of 0.25 eV. Each energy is a single point on 26 k-points, at a smearing of 0.15 eV, with a search for lower electronic states, extrapolated to no smearing. In those the program solves a few k-points and interpolates to the rest, which isn't its default, and the search's trials take a coarser mesh. The other cells' meshes are about as dense. The other methods are such single points on r²SCAN's lowest structures, scaled to their own volume of IrAl: PBEsol (330 eV, lengths × 0.9984) and RPBE (330 eV, lengths × 1.0128). Neighbours are an element's atoms up to 1.25 times as far as its nearest. A segregation energy is a form's energy less that of the guest's lowest form in the perfect crystal, so a negative one means that the boundary binds it. Whether the guest would dissolve or precipitate isn't tested.", "known_errors": "In our tests on 6 cases in conducting compounds, twice the area moved the lowest segregation energy by 0.03 eV on average (3% of the mean size, and at most 0.05 eV), and the change in the work of separation by 0.02 eV on average (2% of the mean size, and at most 0.03 eV). Harder searches on other potentials found a form over 0.05 eV lower, in the bulk or at the boundary, in 1 of 20 random cases, and on the faces in 1 of 20. The wider cells were of NiAl, RuAl and TiN, the searches were in those, ZrN and TaN, and neither had a silicide or an antisite. Perfect IrAl is barely stable against vacancies, and in r²SCAN slightly unstable. ", "lab_check": "Too few measurements could be compared to pass or fail our segregation energies in conducting compounds. Against the only one, a loosely measured free energy in NiAl, r²SCAN bound the guest too strongly, by 438% of the measured size.", "clean_boundary": {"method": "r²SCAN", "crystal": "CsCl type", "sigma": 5, "disorientation_deg": 36.87, "energy_J_m2": 1.369, "excess_volume_A": 0.5, "work_of_separation_J_m2": 3.67, "roomiest_hole_radius_A": 2.25, "roomiest_hole_radius_in_the_bulk_A": 1.67, "repeat_in_coincidence_cells": 1, "found_by": "A search of 1,011 trials on interatomic potentials, ranked by the learned PET-MAD, varied the grains' slide, the boundary's number of atoms and its repeat, at the crystal's composition. r²SCAN relaxed the lowest candidates, and this is the lowest of those that ended soundly, or the simplest that ties with it."}, "in_the_perfect_crystal": [{"form": "in place of Al", "r²SCAN": {"site_without_the_guest": {"neighbours": "8 Ir at a mean 2.59 Å and 6 Al at a mean 2.99 Å", "Voronoi_volume_A3": 13.4}, "guest_to_neighbours_A": {"Ir": [2.66, 2.66, 2.66, 2.66, 2.66, 2.66, 2.66, 2.66], "Al": [2.95, 2.95, 2.95, 2.95, 2.95, 2.95]}, "guest_Voronoi_volume_A3": 14.0, "largest_move_of_the_host_A": 0.07, "guest_Bader_charge_e": -0.45, "guest_Hirshfeld_moment_muB": 0.0}, "PBEsol": {"guest_Hirshfeld_moment_muB": 0.0}, "RPBE": {"guest_Hirshfeld_moment_muB": 0.0}}], "at_the_boundary": [{"form": "in place of Al, on the plane (the roomiest site)", "such_places_per_nm2": 3.53, "r²SCAN": {"site_without_the_guest": {"neighbours": "8 Ir at a mean 2.72 Å and 6 Al at a mean 3.11 Å", "Voronoi_volume_A3": 15.9}, "guest_off_that_site_A": 0.32, "guest_to_neighbours_A": {"Al": [2.69, 2.69, 2.93, 2.93], "Ir": [2.72, 2.72, 2.72, 2.72, 2.91, 2.91, 2.91, 2.91]}, "guest_Voronoi_volume_A3": 16.0, "largest_move_of_the_host_A": 0.14, "guest_Bader_charge_e": -0.8, "guest_Hirshfeld_moment_muB": 0.0, "segregation_energy_eV": -1.76}, "PBEsol": {"guest_Hirshfeld_moment_muB": 0.0}, "RPBE": {"guest_Hirshfeld_moment_muB": 0.0}}, {"form": "in place of Al, 1.3 Å from the plane", "such_places_per_nm2": 7.06, "r²SCAN": {"site_without_the_guest": {"neighbours": "6 Ir at a mean 2.57 Å and 6 Al at a mean 2.92 Å", "Voronoi_volume_A3": 14.5}, "guest_to_neighbours_A": {"Al": [2.36, 2.8, 2.84, 2.84], "Ir": [2.68, 2.68, 2.7, 2.7, 2.85, 2.85]}, "guest_Voronoi_volume_A3": 15.2, "largest_move_of_the_host_A": 0.36, "guest_Bader_charge_e": -1.08, "guest_Hirshfeld_moment_muB": 0.0, "segregation_energy_eV": -1.61}}, {"form": "in place of Al, 2.0 Å from the plane", "such_places_per_nm2": 7.06, "r²SCAN": {"site_without_the_guest": {"neighbours": "8 Ir at a mean 2.65 Å and 5 Al at a mean 3.02 Å", "Voronoi_volume_A3": 14.6}, "guest_to_neighbours_A": {"Al": [2.59, 2.87, 2.87, 3.21], "Ir": [2.62, 2.62, 2.72, 2.72, 2.73, 2.73, 2.84, 2.84]}, "guest_Voronoi_volume_A3": 15.1, "largest_move_of_the_host_A": 0.28, "guest_Bader_charge_e": -0.52, "guest_Hirshfeld_moment_muB": 0.0, "segregation_energy_eV": -1.23}}, {"form": "in place of Al, 3.1 Å from the plane (the tightest site)", "such_places_per_nm2": 7.06, "r²SCAN": {"site_without_the_guest": {"neighbours": "8 Ir at a mean 2.58 Å and 6 Al at a mean 3.03 Å", "Voronoi_volume_A3": 13.4}, "guest_to_neighbours_A": {"Ir": [2.55, 2.55, 2.65, 2.65, 2.65, 2.65, 2.68, 2.68], "Al": [2.83, 2.98, 2.98, 3.0, 3.07, 3.24]}, "guest_Voronoi_volume_A3": 13.9, "largest_move_of_the_host_A": 0.1, "guest_Bader_charge_e": -0.28, "guest_Hirshfeld_moment_muB": 0.0, "segregation_energy_eV": -0.04}}], "lowest_form": {"segregation_energy_eV": {"r²SCAN": -1.76, "PBEsol": -1.59, "RPBE": -1.47}, "agreement": "The methods agree on the sign. In r²SCAN, PBEsol and RPBE the boundary binds the guest. They span 0.29 eV, or 16% of the largest."}, "cohesion": {"method": "The cell is parted at the weakest cut that was found for the clean boundary (others may be as weak) by 13 Å of vacuum, with a dipole correction, and relaxed. The change in the work of separation is the guest's energy on the faces less that in its lowest form at the boundary (Rice and Wang's measure), so a positive one strengthens it and a negative one embrittles it. This is ideal brittle parting, with no plasticity, and it matters only as far as the guest gathers there. r²SCAN relaxed 3 of the potential's forms on the faces.", "lab_check": "Too few measurements could be compared to pass or fail our changes to cohesion in conducting compounds. r²SCAN had the right sign for 0 of 2 guests that mechanical tests find to strengthen NiAl's boundaries, or for 2 of 2 with the guest left where the cut finds it. No other compound was checked.", "with_the_guest_in_its_lowest_form_on_or_just_under_either_face": {"form": "in place of Al, 0.2 Å beyond the outermost plane of a face that ends in Al", "r²SCAN": {"site_without_the_guest": {"neighbours": "4 Ir at a mean 2.50 Å and 3 Al at a mean 2.90 Å"}, "guest_to_neighbours_A": {"Ir": [2.64, 2.64, 2.66, 2.66], "Al": [2.8, 2.8, 3.02]}, "largest_move_of_the_host_A": 0.22, "guest_Bader_charge_e": -0.51, "guest_Hirshfeld_moment_muB": 1.08, "change_in_work_function_eV": 0.2, "segregation_energy_eV": -0.6}, "PBEsol": {"guest_Hirshfeld_moment_muB": 0.0}, "RPBE": {"guest_Hirshfeld_moment_muB": 0.35}, "change_in_work_of_separation_eV_per_guest": {"r²SCAN": 1.16, "PBEsol": 1.32, "RPBE": 0.95}, "at_this_coverage": {"r²SCAN": {"J_m2": 0.22, "percent_of_the_clean_work": 6.0}}, "agreement": "The methods agree on the sign. In r²SCAN, PBEsol and RPBE it raises the work of separation of the boundary. They span 0.37 eV, or 28% of the largest."}, "with_the_guest_left_where_that_cut_finds_it": "the same form"}, "structure": {"about": "The lowest form at the boundary, relaxed in r²SCAN, in Å, from the guest outwards. The boundary is normal to z.", "cell": [[8.981, 0.0, 0.0], [0.0, 9.467, 0.0], [0.0, 0.0, 25.613]], "atoms": "Ir 0.00 0.00 0.00; Al 0.00 2.38 -1.25; Al 0.00 2.38 1.25; Ir -1.51 0.55 -2.20; Ir 1.51 0.55 -2.20; Ir -1.51 0.55 2.20; Ir 1.51 0.56 2.20; Ir -1.48 -2.15 -1.29; Ir 1.48 -2.15 -1.29; Ir 1.48 -2.15 1.30; Ir -1.48 -2.15 1.30; Al -2.91 -0.32 0.00; Al 2.91 -0.32 0.00; Al 0.00 -1.34 -3.12; Al 0.00 -1.34 3.12; Al -2.99 2.49 -1.30; Al 2.99 2.49 -1.30; Al -2.99 2.49 1.30; Al 2.99 2.49 1.30; Al 0.00 1.52 -4.02; Al 0.00 1.52 4.02; Ir -1.50 4.21 0.00; Ir 1.50 4.21 0.00; Al -3.01 -1.33 -3.10; Al 3.01 -1.33 -3.10; Al -3.01 -1.33 3.10; Al 3.01 -1.33 3.10; Al 0.00 -4.12 1.92; Al 0.00 -4.12 -1.92; Ir -1.48 3.46 -3.06; Ir 1.49 3.46 -3.06; Ir -1.48 3.47 3.06; Ir 1.49 3.47 3.06; Ir -4.49 0.60 -2.09; Ir -4.49 0.60 2.09; Ir -4.49 -2.16 1.29; Ir -4.49 -2.17 -1.28; Al -3.01 1.52 -4.00; Al 3.01 1.52 -4.00; Al 3.01 1.52 4.00; Al -3.01 1.52 4.00; Ir -1.51 -0.37 -5.01; Ir 1.51 -0.37 -5.01; Ir -1.51 -0.37 5.01; Ir 1.51 -0.37 5.01; Ir -1.50 -3.23 -4.05; Ir 1.50 -3.23 -4.05; Ir 1.50 -3.23 4.05; Ir -1.50 -3.23 4.05; Al -2.97 -4.10 1.92; Al -2.97 -4.10 -1.92; Al 2.98 -4.10 1.92; Al 2.98 -4.10 -1.92; Ir -4.49 4.25 0.00; Al 0.00 -2.29 -5.91; Al 0.00 -2.29 5.91; Ir -4.49 3.48 -3.06; Ir -4.49 3.48 3.06; Ir -1.50 2.46 -5.91; Ir 1.50 2.46 -5.91; Ir -1.50 2.46 5.91; Ir 1.50 2.46 5.91; Al 0.00 4.37 -4.97; Al 0.00 4.37 4.97; Ir -4.49 -0.38 -5.01; Ir -4.49 -0.38 5.01; Ir -4.49 -3.23 -4.05; Ir -4.49 -3.23 4.05; Al 0.00 0.56 -6.89; Al 0.00 0.56 6.89; Al -2.99 -2.30 -5.91; Al 3.00 -2.30 -5.91; Al 2.99 -2.30 5.92; Al -2.99 -2.30 5.92; Al -2.99 4.37 -4.97; Al 2.99 4.37 -4.97; Al -2.99 4.37 4.97; Al 2.99 4.37 4.97; Al -3.00 0.56 -6.90; Al 3.00 0.56 -6.89; Al 3.00 0.56 6.90; Al -3.00 0.56 6.90; Ir -4.49 2.46 -5.90; Ir 4.49 2.46 5.90; Ir -1.50 -1.35 -7.81; Ir 1.50 -1.35 -7.81; Ir 1.50 -1.35 7.81; Ir -1.50 -1.35 7.81; Ir 1.50 -4.19 -6.90; Ir -1.50 -4.19 -6.90; Ir 1.50 -4.19 6.90; Ir -1.50 -4.19 6.90; Al 0.00 3.36 -7.82; Al 0.00 3.36 7.82; Ir 1.50 1.50 -8.76; Ir -1.50 1.50 -8.76; Ir -1.50 1.50 8.76; Ir 1.50 1.50 8.76; Al -2.99 3.36 -7.82; Al 2.99 3.36 -7.82; Al 2.99 3.36 7.82; Al -2.99 3.36 7.82; Ir -4.49 -1.36 -7.82; Ir 4.49 -1.36 7.82; Ir -4.49 -4.19 -6.90; Ir 4.49 -4.19 6.90; Al 0.00 -3.24 -8.80; Al 0.00 -3.24 8.81; Al 0.00 -0.42 -9.72; Al 0.00 -0.42 9.72; Al -2.99 -3.24 -8.81; Al 2.99 -3.24 -8.81; Al 2.99 -3.24 8.81; Al -2.99 -3.24 8.81; Ir -4.49 1.49 -8.76; Ir 4.49 1.49 8.76; Al 2.99 -0.42 -9.72; Al -2.99 -0.42 -9.72; Al 2.99 -0.42 9.72; Al -2.99 -0.42 9.72; Ir 1.50 4.26 -9.72; Ir -1.50 4.26 -9.72; Ir 1.50 4.26 9.72; Ir -1.50 4.26 9.72; Ir 1.50 -2.33 -10.71; Ir -1.50 -2.33 -10.71; Ir 1.50 -2.33 10.71; Ir -1.50 -2.33 10.71; Al 0.00 2.38 -10.85; Al 0.00 2.38 10.85; Al 2.99 2.38 -10.85; Al -2.99 2.38 -10.85; Al 2.99 2.38 10.85; Al -2.99 2.38 10.85; Ir 4.49 4.26 -9.72; Ir 4.49 4.26 9.72; Ir 1.50 0.45 -11.52; Ir -1.50 0.45 -11.52; Ir 1.50 0.45 11.52; Ir -1.50 0.45 11.52; Ir -4.49 -2.34 -10.71; Ir 4.49 -2.34 10.72; Al 0.00 -4.24 -11.51; Al 0.00 -4.24 11.51; Ir 4.49 0.45 -11.52; Ir 4.49 0.45 11.52; Al 2.99 -4.24 -11.51; Al -2.99 -4.24 -11.51; Al 2.99 -4.24 11.51; Al -2.99 -4.24 11.51; Al 0.00 -1.41 -12.81; Al 2.99 -1.41 -12.81; Al -2.99 -1.41 -12.81; Ir 1.50 3.49 -12.81; Ir -1.50 3.49 -12.81; Ir 4.49 3.49 -12.81"}, "run_times": ["relaxations with the learned potential PET-MAD, which propose the guest's sites, 3 runs (128 to 156 atoms): 46 to 137 s each on 16 vCPUs (AMD EPYC).", "r²SCAN relaxation, 8 runs (128 to 156 atoms): 139 to 711 s each on 8 vCPUs (AMD EPYC, Intel Xeon).", "r²SCAN single point, with a search for lower electronic states, in the DFT code, 11 runs (128 to 156 atoms): 34 to 99 s each on one H200.", "PBEsol stresses of the perfect crystal, for its lattice, in the DFT code (2 atoms): 8 s on 16 vCPUs (AMD EPYC).", "PBEsol single point, with a search for lower electronic states, in the DFT code, 3 runs (128 to 156 atoms): 16 to 58 s each on one H200.", "RPBE stresses of the perfect crystal, for its lattice, in the DFT code (2 atoms): 8 s on 16 vCPUs (AMD EPYC).", "RPBE single point, with a search for lower electronic states, in the DFT code, 3 runs (128 to 156 atoms): 19 to 29 s each on one H200.", "PBEsol single point, with a search for lower electronic states, in the DFT code, 2 runs (156 atoms): 258 to 381 s each on 16 vCPUs (AMD EPYC).", "RPBE single point, with a search for lower electronic states, in the DFT code, 2 runs (156 atoms): 288 to 342 s each on 16 vCPUs (AMD EPYC).", "r²SCAN relaxation (156 atoms): 204 s on 16 vCPUs (AMD EPYC).", "r²SCAN relaxation, 5 runs (156 atoms): 14 to 28 s each on one H200.", "PBEsol single point, with a search for lower electronic states, in the DFT code (156 atoms): 28 s on one H100.", "RPBE single point, with a search for lower electronic states, in the DFT code (156 atoms): 34 s on one H100."]}